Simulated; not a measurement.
{"formula": "Ca4Au10In3", "space_group": "Cmce", "property": "plasma frequency and Fermi velocity", "method": {"name": "r²SCAN", "program": "The DFT code and BoltzTraP2 26.3.1", "known_error": "In our tests on 28 metals, its plasma frequencies missed the measured ones by 13% in the median and were mostly too high, most of all in the magnets Fe and FeSn, at 1.7 and 2.6 times the measured."}, "notes": ["BoltzTraP2 interpolated the bands from 996 irreducible k-points. The sums over the Fermi surface are at 300 K, without spin–orbit coupling. The plasma frequency is Drude's, unscreened. All electrons are taken to have one mean free path λ, which isn't calculated. Correlations that make electrons heavier are left out."], "values": {"plasma_frequency_eV": 3.12, "rms_fermi_velocity_1e5_m_per_s": 5.21, "resistivity_times_mean_free_path_1e-16_ohm_m2": 28.6, "lowest_plasma_frequency_eV": 3.0, "highest_plasma_frequency_eV": 3.28, "resistivity_times_mean_free_path_along_best_axis_1e-16_ohm_m2": 26.1, "resistivity_times_mean_free_path_along_worst_axis_1e-16_ohm_m2": 30.7}, "structure": {"cell": {"a": 13.842, "b": 10.085, "c": 10.202}, "sites": [["Ca", "8d", 0.3042, 0, 0], ["Ca", "8f", 0, 0.1978, 0.2981], ["Au", "8f", 0, 0.0987, 0.5966], ["Au", "16g", 0.1421, 0.0247, 0.7936], ["Au", "16g", 0.1424, 0.206, 0.016], ["In", "4a", 0, 0, 0], ["In", "8e", 0.25, 0.2321, 0.25]], "relaxed_in": "r²SCAN", "starting_structure": "a measured one from the Crystallography Open Database"}, "ground_state": {"method": "r²SCAN", "program": "dft", "energy_above_hull_meV_per_atom": 0, "magnetic_order": "none"}, "notes_on_the_results": {"notes": ["The plasma frequency is 3.28 eV along c, 3.06 along a and 3.00 along b, with a root mean square of 3.12. On their own k-mesh, these sums have 0.29 states per eV and atom at the Fermi level.", "The resistivity times λ is 26.1 × 10⁻¹⁶ Ω m² along c, 29.5 along b and 30.7 along a, with a harmonic mean of 28.6."]}, "run_times": {"this_property": ["r²SCAN single point with band energies, 11 runs (34 atoms, 60 k-points): from 42 s (bands at 32 k-points) to 3.9 min (bands at 392 k-points) on 16 vCPUs (AMD EPYC), summing to 32 min.", "BoltzTraP2, band interpolation and Boltzmann transport, 5 runs (34 atoms, 10 bands): from 2 s (150 irreducible k-points) to 8 s (996 irreducible k-points) on 4 vCPUs (AMD EPYC), summing to 20 s.", "Together these used 8.6 vCPU-hours."]}}